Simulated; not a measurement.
{"formula": "Tl3AgPu2Se6", "space_group": "C2/m", "property": "relaxed structure and formation energy", "method": {"name": "r²SCAN+rVV10", "program": "dft", "known_error": "On compounds of Pa to Cm in our tests, with or without rVV10, it missed over 50 measured formation enthalpies by 0.07 to 0.08 eV per atom and 147 volumes by 2.2% on average."}, "notes": ["A learned potential took the relaxation's first steps, and DFT finished it. No distortion of lower symmetry was looked for, except any that an order of spins or orbitals brings, so the crystal may be unstable against one.", "The values with spin–orbit coupling rest on a further run, with no atom moved and the spins started along c. All the others leave it out. With Pa to Cm we haven't tested the coupling's effect on the formation energy against measurement, and it can differ much between functionals and between programs.", "The hull is built from a list of measured and predicted phases of these elements, in the same method. Most of those were relaxed by a learned potential and then loosely by DFT, which in a few left the potential's cell as it was.", "In our tests the cohesive energies of 22 transition metals missed by 0.4 eV per atom on average, and a compound carries its elements' errors in proportion.", "In our tests the cohesive energies of Th to Cm missed by up to 1 eV per atom.", "Without spin–orbit coupling, which lowers free atoms of Tl, Pb, Bi and Po, the cohesive energy is too high.", "The density takes Pu's mass number as 244.", "A label such as Tl1 counts that element's sites, in the structure's order.", "The formation energy is relative to hcp Tl, fcc Ag, distorted δ-Pu (not its usual form, antiferromagnetic in r²SCAN+rVV10, unlike the real metal) and trigonal Se.", "Our list of phases has no other structure of this formula, so none was compared.", "A partly filled 5f shell has several states in r²SCAN, and a calculation can end in one that is up to 0.1 eV per atom above the lowest, with another gap and another ranking of the magnetic orders.", "The moments on plutonium are the spins alone, without the orbital moment, which opposes the spin and is usually as large or larger. The real moments on plutonium, and their order, may be quite different, or they may vanish. With five 5f electrons plutonium's real moment is about 1 μB at most, and with six it is zero, so a larger spin here doesn't mean a larger real moment.", "Plutonium has no stable isotope, so this crystal is radioactive.", "Its band edges weren't searched for again with spin–orbit coupling, so its gap with that may be too wide. Its two gaps alone don't show whether spin–orbit coupling has inverted the bands.", "With spin–orbit coupling a gap in r²SCAN+rVV10 is usually too narrow, unless the bands are inverted, so it needn't be nearer the real one than the gap without.", "r²SCAN+rVV10 can choose the wrong magnetic order, or give one to a crystal that really has none."], "values": {"formation_energy_eV_per_atom": -0.981, "energy_above_hull_meV_per_atom": 40, "cohesive_energy_eV_per_atom": 3.8, "band_gap_eV": 0.3, "gap_is_direct": true, "least_direct_gap_eV": 0.3, "density_g_per_cm3": 8.29, "volume_Å3_per_atom": 28.09, "magnetic_order": "antiferromagnetic", "kind_of_order_is_decided_in_this_method": true, "net_moment_μB_per_formula_unit": 0.0, "formation_energy_with_spin_orbit_eV_per_atom": -0.966, "band_gap_with_spin_orbit_eV": 0.18, "dimensions_of_bonding": 3, "is_polar": false, "nearest_neighbours_Å": {"Pu–Se": 2.83, "Ag–Se": 2.85, "Tl–Se": 3.24}, "neighbours": {"Tl1": "6 Se (2 at 3.26 and 4 at 3.27 Å) [TlSe₆ octahedron, angles 79 to 101°]", "Tl2": "6 Se (2 at 3.24, 2 at 3.26 and 2 at 3.27 Å) [TlSe₆ octahedron, angles 78 to 104°]", "Ag": "6 Se (2 at 2.85 and 4 at 2.93 Å) [AgSe₆ octahedron, angles 85 to 95°]", "Pu": "6 Se (2 at 2.83 and 4 at 2.84 Å) [PuSe₆ octahedron, angles 84 to 94°]", "Se1": "2 Pu at 2.83 Å, 1 Ag at 2.85 Å and 3 Tl (1 at 3.26 and 2 at 3.27 Å)", "Se2": "2 Pu at 2.84 Å, 1 Ag at 2.93 Å and 3 Tl (1 at 3.24, 1 at 3.26 and 1 at 3.27 Å)"}, "lowest_mixture_of_other_formulas": [{"formula": "PuSe2", "space_group": "P2_1/c", "share_of_atoms": 0.375, "formation_energy_eV_per_atom": -1.658, "structure_is_by_analogy": true}, {"formula": "Tl4PuSe4", "space_group": "C2/m", "share_of_atoms": 0.375, "formation_energy_eV_per_atom": -0.864, "structure_is_from": "Alexandria"}, {"formula": "TlAgSe", "space_group": "Pnma", "share_of_atoms": 0.25, "formation_energy_eV_per_atom": -0.304, "structure_is_from": "the Materials Project"}], "energy_above_that_mixture_meV_per_atom": 40}, "structure": {"cell": {"a": 7.202, "b": 12.502, "c": 7.852, "beta": 107.54}, "sites": [["Tl", "2a", 0, 0, 0], ["Tl", "4g", 0, 0.3379, 0], ["Ag", "2d", 0, 0.5, 0.5], ["Pu", "4h", 0, 0.1675, 0.5], ["Se", "4i", 0.2286, 0, 0.6991], ["Se", "8j", 0.2406, 0.3286, 0.7092]], "relaxed_in": "r²SCAN+rVV10", "before_relaxation": {"source": "a calculated one from the Alexandria database", "space_group": "C2/m", "cell": {"a": 7.153, "b": 12.451, "c": 8.07, "beta": 106.89}, "sites": [["Tl", "2a", 0, 0, 0], ["Tl", "4g", 0, 0.3374, 0], ["Ag", "2d", 0, 0.5, 0.5], ["Pu", "4h", 0, 0.167, 0.5], ["Se", "4i", 0.2237, 0, 0.7001], ["Se", "8j", 0.243, 0.3256, 0.7086]]}}, "notes_on_the_results": {"notes": ["Through its 6 Se, each Tl shares edges with 6 Tl, 2 Ag and 4 Pu, and corners with 2 Ag and 4 Pu. Through its 6 Se, Ag shares edges with 6 Tl and 6 Pu, and corners with 6 Tl. Through its 6 Se, Pu shares edges with 6 Tl, 3 Ag and 3 Pu, and corners with 6 Tl.", "Its gap is called direct or indirect in the zone of the magnetic cell, which is twice as large as the crystal's primitive cell and folds its bands. r²SCAN puts the filled 5f levels of plutonium too high and the empty ones too low, so the real gap may be much wider than r²SCAN's."]}, "run_times": {"relaxation_and_ground_state": ["The learned potential PET-OMat, first guess at the structure, which DFT may not use (12 atoms): 7 s on 4 vCPUs (Intel Xeon).", "r²SCAN+rVV10 single point, 5 runs (12 atoms, spin-polarised): from 1.7 min to 3.5 min (both of those: 36 k-points, light settings) on 4 vCPUs (Intel Xeon), summing to 12 min.", "r²SCAN+rVV10 single point, 11 runs (spin-polarised): from 24 s to 2.7 min (both of those: 24 atoms, 18 k-points, light settings) on 16 vCPUs, summing to 14 min.", "r²SCAN+rVV10 relaxation, 4 runs (spin-polarised): from 81 s (12 atoms, 5×5×5 k-mesh, 2 steps) to 2.9 min (24 atoms, 60 k-points, 4 steps) on 16 vCPUs (AMD EPYC), summing to 8.0 min.", "r²SCAN+rVV10 single point with band energies, 3 runs (24 atoms, spin-polarised): from 2.8 min (24 k-points, bands at 7 k-points) to 6.2 min (60 k-points, bands at 80 k-points) on 16 vCPUs (Intel Xeon), summing to 15 min.", "r²SCAN+rVV10+SOC single point with band energies (24 atoms, 24 k-points, bands at 7 k-points): 19 min on 16 vCPUs (Intel Xeon).", "Together these used 16 vCPU-hours."]}}